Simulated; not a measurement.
{"formula": "Sc4Ni2RhIn", "space_group": "R-3m", "property": "magnetic moments under pressure", "method": {"name": "r²SCAN, from cells of slightly less and more volume with the shape and atoms relaxed, at 0 K", "program": "dft", "known_error": "In our tests of r²SCAN on three strongly magnetic metals, the net moment's fall with pressure was within 12% of the measured one in two of them, but three times too small in YFe₂, and in 29 crystals whose d ln m/d ln V was 1 or more, another meta-GGA found no magnetic order in half, and typically differed by a factor of two in the rest."}, "caution": "The crystal's structure or ground state is in some doubt; see the notes after the results.", "structure": {"cell": {"a": 4.631, "c": 22.764}, "sites": [["Sc", "6c", 0, 0, 0.1165], ["Sc", "6c", 0, 0, 0.369], ["Ni", "6c", 0, 0, 0.2471], ["Rh", "3a", 0, 0, 0], ["In", "3b", 0, 0, 0.5]], "relaxed_in": "r²SCAN", "starting_structure": "a calculated one from the Alexandria database"}, "values": {"log_moment_slope_with_log_volume": 3.19, "hydrostatic_bulk_modulus_GPa": 106}, "ground_state": {"method": "r²SCAN", "program": "dft", "energy_above_hull_meV_per_atom": 75, "magnetic_order": "antiferromagnetic"}, "notes_on_the_results": {"notes": ["With 2% less and more volume (steps of 0.02 in ln V), and the shape and atoms relaxed, in the same magnetic order, the pressure changes by +2.22 and −2.04 GPa, which is a bulk modulus of 106 GPa. Each 1% of volume changes a by 0.33% and c by 0.34%.", "The integral of the spin density's size, which is 0.21 μB per atom, changes by −6.65% when squeezed and by +6.10% when stretched, so d ln m/d ln V is 3.19.", "The remaining notes are on the crystal's structure and ground state.", "Only some starts reach its moments, and DFT often gives such a metal moments that the real one lacks, so this one's may not be real."]}, "run_times": {"this_property": ["r²SCAN relaxation in a fixed cell, 5 runs (8 atoms, 784 k-points, spin-polarised): from 23 s (1 step) to 69 s (3 steps) on 16 vCPUs, summing to 3.7 min."]}}